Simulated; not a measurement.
{"formula": "FeCrN2", "space_group": "I-42d", "property": "Bader charges", "method": {"name": "r²SCAN, with Bader's analysis of the density", "program": "our DFT code", "known_error": "In our tests on over 100 crystals, our DFT code's and VASP's mean charges of an element differed by 0.01 e in the median, and by about 0.3 e at most, in perchlorates, where our DFT code's match a calculation with all the electrons."}, "notes": ["A Bader charge is not an oxidation state: in a salt it's usually smaller, and in an alloy it also counts how the atoms share the space.", "Our own script averages the atoms' charges, and gives any maximum of the density on a bond between two like atoms of a non-metal or metalloid to those atoms.", "Electrons between the atoms, as in an electride, count as an atom's unless the density has a maximum there.", "The remaining notes are on the crystal's structure and ground state.", "r²SCAN can give a metal moments that are too large, or that the real one lacks, and can choose the wrong order."], "structure": {"cell": {"a": 4.426, "c": 8.837}, "sites": [["Fe", "4a", 0, 0, 0], ["Cr", "4b", 0, 0, 0.5], ["N", "8d", 0.2719, 0.25, 0.125]], "relaxed_in": "r²SCAN", "starting_structure": "a calculated one from the Alexandria database"}, "values": {"mean_charges_e": {"Fe": 1.32, "Cr": 1.62, "N": -1.47}, "mean_basin_volumes_Å3": {"Fe": 10.0, "Cr": 8.6, "N": 12.3}}, "ground_state": {"method": "r²SCAN", "program": "our DFT code", "energy_above_hull_meV_per_atom": 71, "magnetic_order": "ferrimagnetic"}, "run_times": {"this_property": ["Our DFT code, r²SCAN single point with Bader charges (8 atoms, 1,024 k-points, spin-polarised): 84 s on 4 vCPUs (AMD EPYC)."]}}